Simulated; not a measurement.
{"formula": "Ca2[B3O4(OH)4]Cl", "space_group": "P2_1/c", "property": "refractive index and optical absorption", "method": {"name": "r²SCAN by independent particles, moved to HSE06's gap, without excitons, local fields, phonons or spin–orbit coupling", "program": "dft", "known_error": "In our tests on 54 crystals with direct gaps over 1.2 eV, it missed the refractive index measured below the gap by 3% on average, while Abbe numbers were about a quarter too high, and absorption near the edge was often only half the measured."}, "notes": ["The onsets share the error of HSE06's gap. In our tests on 19 crystals other than halides to which it gave over 6 eV, HSE06 missed the measured gap, mostly an edge of absorption, by 0.65 eV on average, and was usually too narrow.", "The remaining notes are on the crystal's structure and ground state.", "The gap in r²SCAN is typically 20 to 30% too narrow, by our tests."], "values": {"refractive_index_at_long_wavelengths": 1.64, "electronic_permittivity": 2.68, "refractive_index_at_589_nm": 1.65, "refractive_index_at_589_nm_by_polarisation": {"at 28° from a": 1.64, "along b": 1.64, "at 24° from c": 1.67}, "birefringence_at_long_wavelengths": 0.036, "birefringence_at_589_nm": 0.037, "abbe_number": 70, "onset_of_direct_absorption_at_1_per_μm_eV": 7.5, "onset_above_band_gap_eV": 0.19, "onset_of_direct_absorption_at_10_per_μm_eV": 8.3, "direct_absorption_at_589_nm_per_μm": 0, "efficiency_of_an_ideal_solar_cell_0.5_μm_thick_by_direct_absorption_percent": 0.0}, "structure": {"cell": {"a": 7.947, "b": 7.238, "c": 12.554, "beta": 93.71}, "sites": [["Ca", "4e", 0.0175, 0.1424, 0.2013], ["Ca", "4e", 0.4079, 0.6585, 0.7381], ["H", "4e", 0.1563, 0.2087, 0.9065], ["H", "4e", 0.2691, 0.5432, 0.5311], ["H", "4e", 0.3264, 0.2242, 0.116], ["H", "4e", 0.4507, 0.0704, 0.4184], ["B", "4e", 0.1004, 0.7272, 0.5859], ["B", "4e", 0.1701, 0.5872, 0.9285], ["B", "4e", 0.2964, 0.001, 0.6098], ["O", "4e", 0.0559, 0.1703, 0.8652], ["O", "4e", 0.0719, 0.7207, 0.9749], ["O", "4e", 0.1617, 0.5743, 0.8213], ["O", "4e", 0.1775, 0.6255, 0.1527], ["O", "4e", 0.2109, 0.5588, 0.5964], ["O", "4e", 0.2762, 0.0225, 0.4935], ["O", "4e", 0.2825, 0.1839, 0.6627], ["O", "4e", 0.4719, 0.5721, 0.1393], ["Cl", "4e", 0.3965, 0.5625, 0.3855]], "relaxed_in": "r²SCAN", "starting_structure": "a calculated one from the Materials Project"}, "ground_state": {"method": "r²SCAN", "program": "dft", "energy_above_hull_meV_per_atom": 0, "magnetic_order": "none"}, "notes_on_the_results": {"notes": ["Every transition is moved up by 0.92 eV, which makes the least direct gap 7.36 eV, as in HSE06. The band gap in HSE06 is 7.31 eV, and without phonons nothing is absorbed between the two.", "The transition across r²SCAN's least direct gap, at Γ, is allowed: its Kane energy 2|p|²/m is 1.18 eV, as a mean over polarisations. That is summed over the 2 transitions within about 0.03 eV of the lowest.", "Some polarisation reaches 1 per μm at 7.38 eV, and at 7.85 eV all of them do, a spread of 0.47 eV. The first polarisation lies at 46° from c and the last at 37° from c, 83° apart.", "Up to 14 eV, the mean ε₂, smoothed by 0.1 eV, has a peak of 3.6 at 10.3 eV."]}, "run_times": {"this_property": ["HSE06 single point with band energies (72 atoms, 8 k-points, bands at 4 k-points): 34 s on 32 vCPUs (AMD EPYC).", "r²SCAN single point with independent-particle optics (72 atoms, 24 k-points, 401 bands, k·p interpolation between the k-points): 86 s on 16 vCPUs (AMD EPYC).", "r²SCAN single point with independent-particle optics (72 atoms, 24 k-points, 1 k-point for the optics, 166 empty bands): 34 s on 16 vCPUs (AMD EPYC).", "Together these used 50 vCPU-minutes."]}}